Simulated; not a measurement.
{"formula": "CaBiBS4", "space_group": "C2/m", "property": "band gap under pressure", "method": {"name": "r²SCAN+rVV10, from cells of slightly less and more volume with the shape and atoms relaxed, at 0 K", "program": "dft", "known_error": "In our tests of r²SCAN on nine mostly stiff crystals without moments, the gap's dE/d ln V was on average 1.0 eV from the measured one and its dE/dP 7 meV per GPa, though a soft crystal's error per GPa can be many times that."}, "notes": ["Its molecules, chains or layers are only weakly bound to one another, so the modulus, and any slope per GPa, is rough.", "The slopes leave out spin–orbit coupling, which can change them.", "The remaining notes are on the crystal's structure and ground state.", "With spin–orbit coupling a gap in r²SCAN+rVV10 is usually too narrow, so it needn't be nearer the real one than the gap without."], "caution": "Some of these results are doubtful; see the notes after them.", "values": {"gap_slope_with_pressure_meV_per_GPa": -168, "gap_slope_with_log_volume_eV": 4.2, "least_direct_gap_slope_with_log_volume_eV": 4.2, "hydrostatic_bulk_modulus_GPa": 25.0}, "structure": {"cell": {"a": 12.915, "b": 6.147, "c": 8.519, "beta": 107.36}, "sites": [["Ca", "4i", 0.186, 0, 0.1175], ["Bi", "4i", 0.4789, 0, 0.2543], ["B", "4i", 0.1045, 0, 0.6849], ["S", "4i", 0.0121, 0, 0.8088], ["S", "4i", 0.347, 0, 0.9646], ["S", "8j", 0.15, 0.2532, 0.6228]], "relaxed_in": "r²SCAN+rVV10", "starting_structure": "a calculated one from the Open Quantum Materials Database"}, "ground_state": {"method": "r²SCAN+rVV10", "program": "dft", "energy_above_hull_meV_per_atom": 57, "band_gap_eV": 2.06, "band_gap_with_spin_orbit_eV": 1.92, "magnetic_order": "none"}, "notes_on_the_results": {"notes": ["With 2% less and more volume (steps of 0.02 in ln V), and the shape and atoms relaxed, the pressure changes by +0.54 and −0.46 GPa, which is a bulk modulus of 25.0 GPa. Each 1% of volume changes a by 0.19%, b by 0.15% and c by 0.71%, and the angles too.", "The r²SCAN+rVV10 gap changes by −84 meV when squeezed and by +84 meV when stretched, so dE/d ln V is 4.20 eV and dE/dP is −167.8 meV per GPa.", "The gap stays direct, so the least direct gap has nearly the same slope.", "In this method a strain lowers the structure's energy, so it is mechanically unstable, and these results are for it with its symmetry kept.", "The remaining notes are on the crystal's structure and ground state.", "Spin–orbit coupling narrows the gap in r²SCAN+rVV10 little, if at all. In our tests on such compounds of Pb, Bi or Po, that gap was typically 20 to 30% narrower than HSE06's, which may itself be too wide."]}, "run_times": {"this_property": ["r²SCAN+rVV10 relaxation in a fixed cell, 9 runs (14 atoms, 135 k-points): from 8 s (1 step) to 26 s (6 steps) on 16 vCPUs (Intel Xeon), summing to 2.9 min.", "r²SCAN+rVV10 single point with band energies, 3 runs (14 atoms, 30 k-points, bands at 52 k-points): 7 to 10 s each on 16 vCPUs, summing to 24 s.", "Together these used 52 vCPU-minutes."]}}